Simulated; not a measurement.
{"formula": "MgAl2VO6", "space_group": "P1", "property": "lattice thermal conductivity", "of": {"temperature_K": 300}, "method": {"name": "the phonons' Boltzmann equation with three-phonon, four-phonon and isotope scattering but none by spins, and wave-like tunnelling between branches, on forces from r²SCAN+U", "program": "The DFT code, phono3py 4.13 and FourPhonon 1.3, with our own scripts for the force constants", "known_error": "In our test of r²SCAN near 300 K on 44 crystals that are bonded in three dimensions, it lay typically 13% above single crystals' measured values and 50% above polycrystals', and one in ten was off by a factor of 2. None of those was a metal or a magnet, or held hydrogen."}, "notes": ["The conductivity is a mean over directions, for the perfect lattice as it is at 0 K, whether or not that survives to this temperature.", "The force constants were fitted to the forces in 296 randomly displaced supercells, with Born charges found by perturbation theory with PBEsol+U, on the crystal as relaxed in that, with a U of 2.4 eV on V.", "The forces are those of the ferromagnetic state that was calculated, at 0 K. Heat that the spins carry is left out, and so is their scattering of phonons. That scattering would lower the lattice's part, above all where the spins are disordered. In our test at 300 K, MnF₂, MnO and MnTe, and NiO and Fe₂O₃ with a U, came out at 0.7 to 1.4 times their measured conductivities, but Cr₂O₃ at 3.4 times.", "The strongest bonds set the cubic forces' share, which says little of a loosely held atom.", "The carriers' medians are weighted by the heat that each mode carries, and that of the free path needn't be the product of the other two. These medians follow whichever modes still carry the heat, so more scattering can raise them.", "Branches are counted from the lowest at each wavevector.", "The phonons' mesh has 891 wavevectors, and a listed mode's share of the heat is that of all its equivalent wavevectors together. The modes nearest Γ also stand for the longer waves that the mesh misses, so their shares, and those of the lowest frequencies, depend on the mesh.", "Tunnelling between branches is in the conductivity, and is left out of the shares of the heat and of the medians.", "The crystal is taken as perfectly ordered, and any mixing of its elements on one kind of site, as in a solid solution, would usually lower the conductivity, and greatly if their masses differ widely.", "An element's sites are numbered in the order in which the structure lists them.", "The heat capacity and the diffusivity too are the vibrations' alone.", "Wavevectors q are in the reciprocal axes of the conventional cell.", "The remaining notes are on the crystal's structure and ground state.", "r²SCAN+U can choose the wrong magnetic order, or give one to a crystal that really has none.", "A U can give moments to a compound with one d electron that really has none, as it does the metal SrVO₃, and VO₂, whose ions really pair."], "values": {"conductivity_W_per_m_K": 13, "conductivity_by_axis_W_per_m_K": {"a": 14, "b": 12, "c": 13}, "principal_conductivities_W_per_m_K": [12, 13, 14], "isotopically_pure_conductivity_W_per_m_K": 13, "conductivity_in_100_nm_grains_W_per_m_K": 8.2, "conductivity_by_axis_within_one_100_nm_grain_W_per_m_K": {"a": 8.8, "b": 8.0, "c": 8.2}, "frequency_below_which_heat_is_carried_in_100_nm_grains_cm-1": {"50%": 142, "90%": 328}, "percent_of_heat_by_the_lowest_three_branches_in_100_nm_grains": 80, "lattice_thermal_diffusivity_mm2_per_s": 4.2, "isochoric_heat_capacity_MJ_per_m3_K": 3.1, "heat_carriers": {"median_free_path_nm": 47, "median_speed_km_per_s": 5.2, "median_lifetime_ps": 7.2, "percent_of_heat_capacity_that_carries_half_the_heat": 0.72}, "frequency_below_which_heat_is_carried_cm-1": {"50%": 115, "90%": 255}, "percent_of_heat_by_frequency_cm-1": {"0 to 50": 9, "50 to 100": 37, "100 to 150": 24, "150 to 200": 16, "200 to 250": 5, "250 to 300": 3, "300 to 350": 2, "350 to 400": 2, "over 400": 4}, "percent_of_heat_by_branch": {"1": 21, "2": 38, "3": 28, "4": 2, "5": 2, "6": 1, "7 to 30": 8}, "modes_that_carry_the_most_heat": [{"branch": 3, "at": "q = (0, 0, 1/9)", "equivalent_wavevectors": 2, "frequency_cm-1": 81, "speed_km_per_s": 9.4, "lifetime_ps": 26, "percent_of_heat": 3.3}, {"branch": 3, "at": "q = (1/11, 0, 0)", "equivalent_wavevectors": 2, "frequency_cm-1": 77, "speed_km_per_s": 10, "lifetime_ps": 24, "percent_of_heat": 3.2}, {"branch": 2, "at": "q = (1/11, 0, −1/9)", "equivalent_wavevectors": 2, "frequency_cm-1": 56, "speed_km_per_s": 5.7, "lifetime_ps": 50, "percent_of_heat": 2.3}, {"branch": 3, "at": "q = (1/11, 1/9, 0)", "equivalent_wavevectors": 2, "frequency_cm-1": 86, "speed_km_per_s": 9.7, "lifetime_ps": 16, "percent_of_heat": 2.3}, {"branch": 1, "at": "q = (0, 1/9, 0)", "equivalent_wavevectors": 2, "frequency_cm-1": 57, "speed_km_per_s": 5.5, "lifetime_ps": 41, "percent_of_heat": 1.7}, {"branch": 1, "at": "q = (1/11, 1/9, 1/9)", "equivalent_wavevectors": 2, "frequency_cm-1": 49, "speed_km_per_s": 5.9, "lifetime_ps": 33, "percent_of_heat": 1.6}, {"branch": 3, "at": "q = (0, 1/9, 1/9)", "equivalent_wavevectors": 2, "frequency_cm-1": 88, "speed_km_per_s": 9.5, "lifetime_ps": 12, "percent_of_heat": 1.6}, {"branch": 2, "at": "q = (1/11, 1/9, 1/9)", "equivalent_wavevectors": 2, "frequency_cm-1": 60, "speed_km_per_s": 5.5, "lifetime_ps": 38, "percent_of_heat": 1.6}], "heat_capacity_weighted_anharmonic_linewidth_percent_of_frequency": 1.4, "cubic_forces_at_classical_thermal_displacements_percent_of_harmonic": 13, "four_phonon_percent_of_heat_carrying_phonons_scattering": 5, "tunnelling_percent_of_conductivity": 4}, "structure": {"cell": {"a": 4.846, "b": 4.913, "c": 5.226, "alpha": 62.06, "beta": 89.72, "gamma": 60.77}, "sites": [["Mg", "1a", 0, 0, 0], ["Al", "1a", 0.2964, 0.4177, 0.8691], ["Al", "1a", 0.7873, 0.4323, 0.3655], ["V", "1a", 0.4945, 0.0099, 0.4767], ["O", "1a", 0.0834, 0.5019, 0.1658], ["O", "1a", 0.2113, 0.9071, 0.6589], ["O", "1a", 0.4263, 0.9114, 0.1669], ["O", "1a", 0.5815, 0.2409, 0.6605], ["O", "1a", 0.6723, 0.2536, 0.1719], ["O", "1a", 0.9081, 0.5393, 0.6516]], "relaxed_in": "r²SCAN+U (U = 1 eV on V)", "starting_structure": "a calculated one from the Alexandria database"}, "ground_state": {"method": "r²SCAN+U", "program": "dft", "energy_above_hull_meV_per_atom": 57, "magnetic_order": "ferromagnetic"}, "notes_on_the_results": {"notes": ["The direction of the lowest principal value lies 18° from the normal to a and c.", "The conductivity would be 5% higher without four-phonon scattering, and unchanged in the relaxation-time approximation.", "Our own correction for the longest sound waves, which phono3py's mesh samples poorly, gives 15% of the conductivity.", "The grains' walls are taken to scatter every phonon. The conductivity in grains includes 0.49 W/(m K) of tunnelling, which was calculated again with the walls' scattering added to the modes' widths. The values by axis within one grain include tunnelling.", "Tunnelling isn't calculated again for the mean values without four-phonon scattering and with one isotope of each element, but is held at 0.49 W/(m K).", "By the fitted force constants, the lowest optical mode at Γ is 240 cm⁻¹, with 36% of its kinetic energy on Al (27% on Al2), 27% on Mg, 20% on V and 17% on O; and the lowest mode of the waves that double the cell, at q = (1/2, 1/2, 1/2), is 153 cm⁻¹, with 39% of its kinetic energy on V, 31% on O and 26% on Al (15% on Al2 and 11% on Al1). A mode can be low because its atoms are heavy, so these shares needn't show which atom is held most loosely.", "A separate calculation of its harmonic spectrum, by frozen waves, found no imaginary mode at its own wavevectors."]}, "run_times": {"this_property": ["Drawing of randomly displaced supercells: 2 s on 4 vCPUs (AMD EPYC).", "r²SCAN+U single point, 300 runs (spin-polarised): from 7 s (30 atoms, 24 k-points) to 2.9 min (50 atoms, 16 k-points) on 16 vCPUs, summing to 2.1 h.", "PBEsol+U single point, 4 runs (10 atoms, spin-polarised): from 5 s (60 k-points, light settings) to 17 s (120 k-points) on 4 vCPUs (Intel Xeon), summing to 38 s.", "PBEsol+U search for the lowest filling of the orbitals, 2 runs (10 atoms, 3×3×3 k-mesh, spin-polarised, light settings): 4 to 20 s each on 4 vCPUs (Intel Xeon).", "PBEsol+U relaxation, 2 runs (10 atoms, spin-polarised): 19 s (448 k-points, 2 steps) and 21 s (120 k-points, 8 steps) on 16 vCPUs (Intel Xeon).", "PBEsol+U single point with band energies, 3 runs (10 atoms, 448 k-points, spin-polarised): from 10 s (bands at 15 k-points) to 17 s (bands at 81 k-points) on 16 vCPUs, summing to 44 s.", "PBEsol+U DFPT permittivity and Born charges with their ground state (10 atoms, 180 k-points, further k-points of its own for the field's response, spin-polarised): 45 s on 16 vCPUs (Intel Xeon).", "phono3py and FourPhonon, phonon Boltzmann transport with three-phonon scattering and randomly sampled four-phonon processes, after a fit of force constants to given forces (10 atoms, 891 three-phonon q-points): 16 min on 16 vCPUs (AMD EPYC).", "Together these used 38 vCPU-hours."]}}